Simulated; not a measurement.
{"formula": "Sc2Pt3Zn2", "space_group": "C2/m", "property": "orbital make-up of the electronic states", "method": {"name": "r²SCAN, with Löwdin's projections of the states", "program": "our DFT code", "known_error": "In our tests on 61 crystals, our DFT code and VASP agreed within 0.05 eV on a centre and 1 point on a share nine times in ten, but another choice of orbitals often changes a share by 10 to 60% of itself, and typically moves a centre by 0.1 eV, or by 0.3 for an early metal's d and 0.7 for a metal's p."}, "notes": ["Our DFT code projects the states on free atoms' orbitals, made orthogonal by Löwdin's method, and our own script averages over energy, so counts and shares are approximate.", "A shell's centre is the mean energy of the middle 80% of its filled states, over all its element's atoms, and its marks are the means around their 10% and 90% points. Its count includes its share of the bonds, so a formally empty shell has one too.", "In our tests against measurement (in arXiv:1505.05245 and arXiv:2007.11150), r²SCAN put the d states of Zn and Cd 1.6 to 3.2 eV too high.", "Energies are from the Fermi level, and states are counted down to −12 eV, or −17 for Sc 3d and Zn 3d. A shell may have gaps between its marks, so its centre is a mean and needn't be a level. Weight in a distant band can pull a mark far out, and the centre too.", "Densities of states are of both spins, and are converged to about 5%, except beside narrow peaks and in dips. Those at the Fermi level are averaged over about 0.1 eV, so beside a steep edge they take in its tail.", "The d shell of Sc is wide enough to take in part of the neighbours' states, so its weight in the filled states and at the Fermi level can be too high.", "These states are calculated without spin–orbit coupling, which would split Pt 5d."], "caution": "Some of these results are doubtful; see the notes after them.", "values": {"filled_shells": {"Sc 3d": {"electrons_per_atom": 1.9, "centre_eV": -2.86, "lower_mark_eV": -5.5, "upper_mark_eV": -0.3}, "Pt 5d": {"electrons_per_atom": 9.1, "centre_eV": -3.58, "lower_mark_eV": -5.2, "upper_mark_eV": -2.1}, "Zn 3d": {"electrons_per_atom": 10.0, "centre_eV": -7.4, "lower_mark_eV": -7.7, "upper_mark_eV": -6.7}}, "states_at_the_fermi_level_per_eV_per_atom": 0.41, "mean_states_per_eV_per_atom_in_ranges_from_the_fermi_level": {"−1.5 to 0 eV": 0.37, "−0.3 to 0 eV": 0.41, "0 to 0.3 eV": 0.35, "0 to 1.5 eV": 0.42}, "shares_at_the_fermi_level_percent": {"Sc 3d": 44, "Pt 5d": 16, "Zn 3d": 1, "the rest": 40}, "states_at_the_fermi_level_per_eV_per_atom_of_its_element": {"Sc 3d": 0.64, "Pt 5d": 0.15, "Zn 3d": 0.008}}, "structure": {"cell": {"a": 7.834, "b": 4.621, "c": 7.481, "beta": 119.64}, "sites": [["Sc", "4i", 0.4161, 0, 0.1653], ["Pt", "2a", 0, 0, 0], ["Pt", "4i", 0.2008, 0, 0.74], ["Zn", "4i", 0.19, 0, 0.3951]], "relaxed_in": "r²SCAN", "starting_structure": "a calculated one from the Alexandria database"}, "ground_state": {"method": "r²SCAN", "program": "our DFT code", "energy_above_hull_meV_per_atom": 49, "magnetic_order": "none"}, "notes_on_the_results": {"notes": ["Within 1.5 eV of the Fermi level the density of states, per eV and atom and averaged over about 0.1 eV, is highest (0.68) at +1.45 eV. Within 1.5 eV of the Fermi level it is lowest (0.25) at +0.75 eV.", "The rest of the states lies in shells that aren't named, such as most elements' outer s, or in no orbital, as between the atoms. At the Fermi level it is so large that the named shells are a poor description. Most metals' empty p shells aren't projected on, so their neighbours' counts and shares take in part of that weight."]}, "run_times": {"this_property": ["Our DFT code, r²SCAN single point with density of states (7 atoms, 9×9×9 k-mesh, 17×17×17 k-mesh for the density of states): 53 s on 16 vCPUs (AMD EPYC)."]}}